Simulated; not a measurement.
{"formula": "NaTl2GdF6", "space_group": "I4/m", "property": "electric field gradients and quadrupole couplings", "method": {"name": "r²SCAN", "program": "dft", "known_error": "In our tests on 74 crystals, none a known magnet or with a U, 83 quadrupole couplings lay typically 10% from the measured ones, but small ones can be far off, and in four salts with nearly degenerate d orbitals Fe's Mössbauer splittings were mostly 1.6 to 3 times too large."}, "notes": ["The gradients are for atoms at rest. Vzz is the tensor's principal value of largest size. A coupling is the size of eQVzz/h, for the isotope's tabulated quadrupole moment Q (Stone, IAEA, INDC(NDS)-0833, 2021). A site's number counts its element's sites in the structure's order.", "Spin–orbit coupling is left out, which can move the gradients at and beside Tl and Gd. In our tests it moved some heavy elements' by next to nothing, and Bi's in Bi₂Se₃ by over half.", "The gradient at Gd is less sure than the known error says: in our tests on three metals, Gd's was 0.4 to 1.6 times the measured one.", "We haven't compared a gradient at Tl with measurement, so the known error doesn't cover it.", "The gradients are those of the magnetic state, whose order, uneven filling of the orbitals or slight distortion can give a site a gradient or an asymmetry that the structure's symmetry forbids. Where it makes a site's atoms differ, the largest is given. An NQR line leaves out the hyperfine field of that order, which would split it.", "The remaining notes are on the crystal's structure and ground state.", "Without spin–orbit coupling, the gap in r²SCAN of a halide of Tl or Pb is typically about 10% too narrow.", "With spin–orbit coupling a gap in r²SCAN is usually too narrow, so it needn't be nearer the real one than the gap without.", "r²SCAN can choose the wrong magnetic order, or give one to a crystal that really has none."], "caution": "Some of these results are doubtful; see the notes after them.", "values": {"sites": {"Na": {"Vzz_1e21_V_per_m2": 0.081, "asymmetry": 0.0, "Vzz_axis": "along c (towards a neighbouring F)", "isotope": "23Na", "quadrupole_coupling_size_MHz": 0.204, "highest_NQR_line_MHz": 0.102}, "Tl": {"Vzz_1e21_V_per_m2": -5.87, "asymmetry": 0.0}, "Gd": {"Vzz_1e21_V_per_m2": 0.32, "asymmetry": 0.0, "isotope": "155Gd", "quadrupole_coupling_size_MHz": 9.73, "highest_NQR_line_MHz": 4.87}, "F1": {"Vzz_1e21_V_per_m2": -0.23, "asymmetry": 0.0}, "F2": {"Vzz_1e21_V_per_m2": -0.49, "asymmetry": 0.93}}}, "structure": {"cell": {"a": 6.219, "c": 9.008}, "sites": [["Na", "2a", 0, 0, 0], ["Tl", "4d", 0, 0.5, 0.25], ["Gd", "2b", 0, 0, 0.5], ["F", "4e", 0, 0, 0.254], ["F", "8h", 0.2013, 0.3059, 0]], "relaxed_in": "r²SCAN", "starting_structure": "a calculated one, made by putting other elements into a structure from the Materials Project or the Crystallography Open Database and relaxing it with the learned potential PET-OMat"}, "ground_state": {"method": "r²SCAN", "program": "dft", "energy_above_hull_meV_per_atom": 58, "magnetic_order": "ferromagnetic", "kind_of_order_is_decided_in_this_method": false}, "notes_on_the_results": {"notes": ["Where the asymmetry is near 1, Vzz's sign and axis say little.", "The remaining notes are on the crystal's structure and ground state.", "The magnetic order is undecided, since the lowest states are too close to rank with confidence."]}, "run_times": {"this_property": ["r²SCAN single point with electric field gradients (10 atoms, 6×6×6 k-mesh, spin-polarised): 53 s on 4 vCPUs (Intel Xeon)."]}}